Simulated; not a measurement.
{"formula": "K4CoP2S8", "space_group": "P-1", "property": "magnetic ordering temperature, exchange couplings and magnons", "method": {"name": "r²SCAN+rVV10 fit to collinear orders' energies, with a classical Monte Carlo", "program": "The DFT code and UppASD 6.0.2", "known_error": "On insulators in our tests, it came within a quarter of the measured ordering temperature for 8 of 17, and was mostly too high."}, "notes": ["These values belong to the calculated collinear order, which may well not be the real one, and another order would have others.", "The couplings are from the energies of collinear orders, with the relaxed crystal held. 14 runs were made, in cells of up to 30 atoms. The k-meshes have 12 to 18 points.", "The Curie–Weiss temperature is much rougher than an ordering temperature, and can have the wrong sign where couplings compete.", "A coupling's neighbours are the number of such pairs that an atom of its first site has, on average.", "With the same couplings, quantum spins S would have mean-field and Curie–Weiss temperatures (S + 1)/S times as large as these classical ones.", "The remaining notes are on the crystal's structure and ground state.", "Without a U, the gap in r²SCAN+rVV10 of a compound with moments on an open d shell can be several times too narrow.", "r²SCAN+rVV10 can choose the wrong magnetic order, or give one to a crystal that really has none."], "caution": "Some of these results are doubtful; see the notes after them.", "structure": {"cell": {"a": 6.371, "b": 6.788, "c": 8.902, "alpha": 87.28, "beta": 79.76, "gamma": 83.49}, "sites": [["K", "2i", 0.2604, 0.7737, 0.5104], ["K", "2i", 0.2973, 0.3306, 0.138], ["Co", "1a", 0, 0, 0], ["P", "2i", 0.1654, 0.2673, 0.7376], ["S", "2i", 0.1424, 0.8083, 0.1776], ["S", "2i", 0.2188, 0.5288, 0.8134], ["S", "2i", 0.2371, 0.2537, 0.5074], ["S", "2i", 0.3169, 0.0346, 0.854]], "relaxed_in": "r²SCAN+rVV10", "starting_structure": "a calculated one from the Open Quantum Materials Database"}, "values": {"neel_temperature_K": 0.66, "mean_field_temperature_K": 1.7, "curie_weiss_temperature_K": -1.7, "model_keeps_the_order": true, "magnon_bandwidth_meV": 0.87, "fastest_magnon_speed_km_per_s": 0.71, "mean_spins_with_what_they_induce_μB": {"Co": 1.0}, "chief_couplings": [{"pair": "Co–Co", "distance_Å": 6.37, "neighbours": 2, "spins": "opposed", "J_meV": -0.15}, {"pair": "Co–Co", "distance_Å": 6.79, "neighbours": 2, "spins": "opposed", "J_meV": -0.06}]}, "ground_state": {"method": "r²SCAN+rVV10", "program": "dft", "energy_above_hull_meV_per_atom": 34, "magnetic_order": "antiferromagnetic", "kind_of_order_is_decided_in_this_method": false}, "notes_on_the_results": {"notes": ["They are fitted to E = −Σ J e·e over pairs of unit vectors, so a positive J favours parallel spins. There are 4 couplings, out to 8.9 Å, which take in those of longer bonds. Of the couplings, 2 are too small to tell from none, and taken as none. The fit misses the energies by 0.02 meV per spin, where those energies span 0.47 meV per spin. So large a misfit could hide weak couplings that matter, so the results are rough.", "All of one atom's couplings add up to: Co +0.44 meV. In such a sum each counts as positive where it favours this order. In the model, parallel spins lie 0.44 meV per spin above this order, with the structure held.", "In the model this order is stable against every small turn, so no spiral, canting or other order lies lower.", "In one direction its order has next to no stiffness, since its layers or chains are hardly coupled or since couplings cancel, and a lone layer or chain of such spins never quite orders. So the Monte Carlo's figure is only an estimate: the temperature at which the order spreads across the finite sample that was simulated, or across one of its layers. Whether and where the real crystal orders would depend on its anisotropy and on quantum fluctuations, which are left out.", "The magnons are from linear spin-wave theory without anisotropy. The long waves' speed in the slowest direction couldn't be settled.", "The remaining notes are on the crystal's structure and ground state.", "The magnetic order is undecided, since the lowest states are too close to rank with confidence.", "The gap depends on the order: in r²SCAN+rVV10 and on the same k-points, another state, with a net moment of 1.0 μB per formula unit, has a gap that is 0.11 eV narrower."]}, "run_times": {"this_property": ["r²SCAN+rVV10 single point, 14 runs (30 atoms, spin-polarised): from 16 s to 47 s (both of those: 16 k-points) on 16 vCPUs (Intel Xeon), summing to 6.1 min.", "UppASD, classical Heisenberg Monte Carlo temperature scan with the model's ground state and spin waves (2 spins and 4 couplings per cell, supercells of some thousands of spins): 29 s on 16 vCPUs (AMD EPYC).", "Together these used 1.8 vCPU-hours."]}}